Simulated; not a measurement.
{"formula": "Ga5P3Se3", "space_group": "Pmm2", "property": "Raman spectrum", "method": {"name": "harmonic modes at Γ, from force constants, Born charges and Raman tensors by perturbation theory in r²SCAN, with Placzek's formula for a powder's areas at 532 nm and 300 K, off resonance", "program": "The DFT code, with our own scripts for the modes, their symmetries and their areas", "known_error": "In our tests on 40 insulators, half of 110 measured Raman lines were met within 1.4%, and nine in ten within 7%; the line of largest area was the one that is measured strongest in 8 of 10 crystals (whose spectra we took from memory), and no efficiency was set against a measured one."}, "notes": ["Strongest means of largest area. Widths aren't calculated, and a narrow line may stand taller.", "Only a few kinds of bond are examined in naming a mode's motion, so it may also stretch others."], "caution": "Some of these results are doubtful; see the notes after them.", "values": {"lines_allowed_by_symmetry": 30, "strongest_line_cm-1": 108, "strongest_line_percent_of_area": 26, "strongest_line_efficiency_1e-9_per_cm_per_sr": 1500, "total_efficiency_1e-9_per_cm_per_sr": 5800, "lines": [{"frequency_cm-1": 50, "symmetry": "B1", "area_percent_of_strongest": null, "kinetic_energy_and_motion": "Se 89%"}, {"frequency_cm-1": 53, "symmetry": "A2", "area_percent_of_strongest": 13, "kinetic_energy_and_motion": "Ga 54%, Se 40%"}, {"frequency_cm-1": 69, "symmetry": "B2", "area_percent_of_strongest": 81, "kinetic_energy_and_motion": "Se 49%, Ga 46%"}, {"frequency_cm-1": 77, "symmetry": "B1", "area_percent_of_strongest": "<1", "kinetic_energy_and_motion": "Ga 66%, Se 21%"}, {"frequency_cm-1": 95, "symmetry": "B2", "area_percent_of_strongest": 4, "kinetic_energy_and_motion": "Ga 62%, Se 31%"}, {"frequency_cm-1": 98, "symmetry": "A1", "area_percent_of_strongest": 33, "kinetic_energy_and_motion": "Ga 55%, Se 33%"}, {"frequency_cm-1": 99, "symmetry": "A2", "area_percent_of_strongest": 1, "kinetic_energy_and_motion": "Ga 76%, P 17%"}, {"frequency_cm-1": 107, "symmetry": "B1", "area_percent_of_strongest": "<1", "kinetic_energy_and_motion": "Ga 80%, P 19%"}, {"frequency_cm-1": 108, "symmetry": "A1", "area_percent_of_strongest": 100, "kinetic_energy_and_motion": "Se 66%, Ga 31%"}, {"frequency_cm-1": 136, "symmetry": "A1", "area_percent_of_strongest": 12, "kinetic_energy_and_motion": "Ga 64%, Se 31%"}, {"frequency_cm-1": 136, "symmetry": "B2", "area_percent_of_strongest": 4, "kinetic_energy_and_motion": "Ga 77%"}, {"frequency_cm-1": 149, "symmetry": "B2", "area_percent_of_strongest": 2, "kinetic_energy_and_motion": "Ga 46%, Se 43%"}, {"frequency_cm-1": 190, "symmetry": "A1", "area_percent_of_strongest": 56, "kinetic_energy_and_motion": "Se 45%, Ga 43%"}, {"frequency_cm-1": 203, "symmetry": "B1", "area_percent_of_strongest": 4, "kinetic_energy_and_motion": "Se 54%, Ga 45%; stretches Ga–Se"}, {"frequency_cm-1": 204, "symmetry": "A2", "area_percent_of_strongest": "<1", "kinetic_energy_and_motion": "Se 53%, Ga 47%; stretches Ga–Se"}, {"frequency_cm-1": 218, "symmetry": "B2", "area_percent_of_strongest": 1, "kinetic_energy_and_motion": "Ga 58%, Se 38%; stretches Ga–Se"}, {"frequency_cm-1": 233, "symmetry": "B2", "area_percent_of_strongest": "<1", "kinetic_energy_and_motion": "Ga 53%, Se 46%; stretches Ga–Se"}, {"frequency_cm-1": 237, "symmetry": "A1", "area_percent_of_strongest": 8, "kinetic_energy_and_motion": "Ga 84%, Se 16%"}, {"frequency_cm-1": 245, "symmetry": "A1", "area_percent_of_strongest": 11, "kinetic_energy_and_motion": "Ga 54%, Se 43%; stretches Ga–Se"}, {"frequency_cm-1": 279, "symmetry": "A1", "area_percent_of_strongest": 21, "kinetic_energy_and_motion": "Ga 69%, Se 30%; stretches Ga–Se"}, {"frequency_cm-1": 281, "symmetry": "B2", "area_percent_of_strongest": 9, "kinetic_energy_and_motion": "Ga 51%, Se 46%; stretches Ga–Se"}, {"frequency_cm-1": 341, "symmetry": "B2", "area_percent_of_strongest": "<1", "kinetic_energy_and_motion": "P 86%; stretches Ga–P"}, {"frequency_cm-1": 353, "symmetry": "B1", "area_percent_of_strongest": 1, "kinetic_energy_and_motion": "P 78%, Ga 22%; stretches Ga–P"}, {"frequency_cm-1": 355, "symmetry": "A2", "area_percent_of_strongest": "<1", "kinetic_energy_and_motion": "P 76%, Ga 24%; stretches Ga–P"}, {"frequency_cm-1": 356, "symmetry": "A1", "area_percent_of_strongest": 5, "kinetic_energy_and_motion": "P 90%; stretches Ga–P"}, {"frequency_cm-1": 357, "symmetry": "A1", "area_percent_of_strongest": 3, "kinetic_energy_and_motion": "P 75%, Ga 24%; stretches Ga–P"}, {"frequency_cm-1": 358, "symmetry": "B1", "area_percent_of_strongest": 3, "kinetic_energy_and_motion": "P 74%, Ga 26%; stretches Ga–P"}, {"frequency_cm-1": 363, "symmetry": "B2", "area_percent_of_strongest": 2, "kinetic_energy_and_motion": "P 77%, Ga 21%; stretches Ga–P"}, {"frequency_cm-1": 383, "symmetry": "B2", "area_percent_of_strongest": 1, "kinetic_energy_and_motion": "P 79%, Ga 21%; stretches Ga–P"}, {"frequency_cm-1": 387, "symmetry": "A1", "area_percent_of_strongest": 2, "kinetic_energy_and_motion": "P 84%, Ga 16%; stretches Ga–P"}], "optical_modes_by_where_symmetry_allows_them": {"Raman": "4A2", "Raman and infrared": "10A1 + 6B1 + 10B2"}, "mean_electronic_permittivity": 8.18}, "structure": {"cell": {"a": 3.86, "b": 11.578, "c": 5.509}, "sites": [["Ga", "1a", 0, 0, 0], ["Ga", "2g", 0, 0.3365, 0.0084], ["Ga", "2h", 0.5, 0.1632, 0.4969], ["P", "1c", 0.5, 0, 0.7516], ["P", "2g", 0, 0.1667, 0.2493], ["Se", "1b", 0, 0.5, 0.2591], ["Se", "2h", 0.5, 0.3412, 0.7306]], "relaxed_in": "r²SCAN", "starting_structure": "a calculated one, made by putting other elements into a structure from the Materials Project or the Crystallography Open Database and relaxing it with the learned potential PET-OMat"}, "ground_state": {"method": "r²SCAN", "program": "dft", "energy_above_hull_meV_per_atom": 6, "magnetic_order": "none"}, "notes_on_the_results": {"notes": ["Its lines under 50 cm⁻¹ aren't counted among the strongest, in the shares or in the efficiencies. They lie close to the laser's own line, and their areas go nearly as the inverse square of an unsure frequency. As calculated, and in percent of the strongest line above 50 cm⁻¹, the area is 10 at 50 cm⁻¹.", "The line at 69 cm⁻¹ is 81% as strong as the strongest, so a small error could make them change places.", "In the vibration at 108 cm⁻¹, with the largest move of an atom taken as 0.1 Å, the first-order changes of length include +0.01 to +0.03 Å for Ga–P (2.35 to 2.37 Å long).", "For the three strongest lines above 50 cm⁻¹, the sites with at least 15% of the kinetic energy are: Se2 (65%) and Ga3 (18%) in the A1 line at 108 cm⁻¹; Se2 (38%) and Ga2 (34%) in the B2 line at 69 cm⁻¹; Se2 (36%) and Ga2 (21%) in the A1 line at 190 cm⁻¹. An element's sites are numbered in the structure's order.", "With a least direct gap of only 1.21 eV in r²SCAN, the Raman strengths are rough, and in our test a gap of 1.2 eV gave ZnO the wrong strongest line. They grow fast as a gap narrows, so any error in the gap shows in them, and a laser of 2.33 eV that is near the real gap, or above it, gives other strengths, by resonance.", "Polar modes are given at their transverse frequencies, with only the Raman area that is scattered within about 15 cm⁻¹ of those. Their longitudinal and oblique waves scatter at other frequencies, up to 393 cm⁻¹, and are left out of the lines, the total and the shares.", "A separate calculation of its harmonic spectrum, by frozen waves, found no imaginary mode at its own wavevectors.", "The remaining notes are on the crystal's structure and ground state.", "At its size, the gap in r²SCAN is typically 20 to 40% too narrow, by our tests, and can be under half the real one."]}, "run_times": {"this_property": ["r²SCAN DFPT Γ-point phonons, permittivity and Born charges with their ground state (11 atoms, 100 k-points, 384-point k-mesh for the density and further k-points of its own for the field's response): 87 s on 16 vCPUs (AMD EPYC).", "r²SCAN DFPT Raman tensors and χ⁽²⁾ with their ground state (11 atoms, 48 k-points, 700-point k-mesh for the density and further k-points of its own for the field's response): 6.5 min on 16 vCPUs (AMD EPYC).", "Together these used 2.1 vCPU-hours."]}}